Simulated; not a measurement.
{"formula": "Cs3Pa2UAs6", "space_group": "C2/m", "property": "refractive index and optical absorption", "method": {"name": "r²SCAN+rVV10 by independent particles, moved to HSE06's gap, without excitons, local fields, phonons or spin–orbit coupling", "program": "dft", "known_error": "We have no test on magnets, and in our tests on 54 other crystals with direct gaps over 1.2 eV, it missed the refractive index measured below the gap by 3% on average."}, "notes": ["Spin–orbit coupling, which is left out, splits a partly filled f shell, and may change the gap and this spectrum markedly.", "The onsets share the error of HSE06's gap. We have no test on such magnets, and in our tests on four magnetic dioxides of actinides HSE06 missed the measured gap by 0.3 eV on average.", "The remaining notes are on the crystal's structure and ground state.", "Few compounds of Pa have been made, so a missing competing phase is likelier than usual.", "A partly filled 5f shell has several states in r²SCAN, and a calculation can end in one that is up to 0.1 eV per atom above the lowest, with another gap and another ranking of the magnetic orders.", "The ground state's moments on uranium are the spins alone, without the orbital moments that spin–orbit coupling brings. The real moments on uranium, and their order, may be quite different, or they may vanish.", "r²SCAN+rVV10 can choose the wrong magnetic order, or give one to a crystal that really has none."], "caution": "The crystal's structure or ground state is in some doubt; see the notes after the results.", "values": {"refractive_index_at_long_wavelengths": 3.1, "electronic_permittivity": 9.63, "refractive_index_at_589_nm": 3.74, "refractive_index_at_589_nm_by_polarisation": {"perpendicular to the ab plane": 3.25, "along b": 4.02, "along a": 4.01}, "birefringence_at_long_wavelengths": 0.64, "birefringence_at_589_nm": 0.771, "abbe_number": null, "onset_of_direct_absorption_at_1_per_μm_eV": 1.5, "onset_above_band_gap_eV": 0.33, "onset_of_direct_absorption_at_10_per_μm_eV": 1.95, "direct_absorption_at_589_nm_per_μm": 32, "efficiency_of_an_ideal_solar_cell_0.5_μm_thick_by_direct_absorption_percent": 23.9}, "structure": {"cell": {"a": 7.391, "b": 12.802, "c": 8.658, "beta": 106.53}, "sites": [["Cs", "2a", 0, 0, 0], ["Cs", "4g", 0, 0.333, 0], ["Pa", "4h", 0, 0.1667, 0.5], ["U", "2d", 0, 0.5, 0.5], ["As", "4i", 0.2254, 0, 0.6717], ["As", "8j", 0.2231, 0.3341, 0.6716]], "relaxed_in": "r²SCAN+rVV10", "starting_structure": "a calculated one from the Alexandria database"}, "ground_state": {"method": "r²SCAN+rVV10", "program": "dft", "energy_above_hull_meV_per_atom": 23, "magnetic_order": "antiferromagnetic", "kind_of_order_is_decided_in_this_method": false}, "notes_on_the_results": {"notes": ["Every transition is moved up by 0.51 eV, which makes the least direct gap 1.35 eV, as in HSE06. The band gap in HSE06 is 1.17 eV, and without phonons nothing is absorbed between the two.", "The transition across r²SCAN+rVV10's least direct gap is forbidden or nearly so: its Kane energy 2|p|²/m is under 0.01 eV. The first transition at that point whose mean Kane energy is 1 eV or more lies 1.26 eV higher.", "The polarisations' onsets lie close together: their spread, from where one reaches 1 per μm to where all do, is 0.04 eV.", "Up to 8 eV, the mean ε₂, smoothed by 0.1 eV, has peaks of 11 at 2.7 eV and 7.3 at 6.7 eV.", "Light of 589 nm lies above the direct gap, so the index there is the real part of a complex one, which we haven't tested and which can change fast with the wavelength. The mean index doesn't rise from 656 nm to 486, where it is 3.92 and 3.54, so it has no Abbe number.", "Sunlight (AM1.5G) offers 41.4 mA/cm² above the band gap of 1.17 eV, of which a film 500 nm thick on a mirror, with no reflection at its front, absorbs 29.9 by direct transitions. With only the radiative loss of a perfect absorber with that gap, a film's efficiency would be 23.9%.", "In a magnet one shift for all transitions is crude, and those within an ion's own shell, which colour many such crystals, are missing. With Pa and uranium, spin–orbit coupling could lower the edge by anything from almost nothing to about 1.2 eV, and no value from this spectrum is corrected for that. If p, d or f levels of Pa and uranium form a band edge, spin–orbit coupling mixes them, which can brighten a weak or forbidden transition, though not one that parity forbids. r²SCAN+rVV10 misplaces the f levels of Pa and uranium, so the transitions from or to them are unreliable.", "The remaining notes are on the crystal's structure and ground state.", "The magnetic order is undecided, since the lowest states are too close to rank with confidence.", "The gap depends on the order: in r²SCAN+rVV10 and on the same k-points, another state, with a net moment of 1.0 μB per formula unit, has a gap that is 0.06 eV narrower.", "The ground state's band edges weren't searched for again with spin–orbit coupling, so its gap with that may be too wide.", "At its size, the gap in r²SCAN+rVV10 is typically 20 to 40% too narrow, by our tests, and can be under half the real one."]}, "run_times": {"this_property": ["HSE06 single point with band energies, 2 runs (24 atoms, 12 k-points, bands at 5 k-points, spin-polarised): 9.4 to 25 min each on 32 vCPUs.", "PBEsol+U single point, 2 runs (24 atoms, 4 k-points, spin-polarised): 1.7 to 2.2 min each on 4 vCPUs (Intel Xeon).", "PBEsol+U search for the lowest filling of the orbitals (24 atoms, 4 k-points, spin-polarised, light settings): 81 s on 4 vCPUs (Intel Xeon).", "r²SCAN+rVV10 single point with independent-particle optics, 2 runs (24 atoms, 50 k-points, spin-polarised): 2.6 min (1 k-point for the optics, 111 empty bands) and 83 min (207 empty bands, k·p interpolation between the k-points) on 16 vCPUs (Intel Xeon).", "Together these used 41 vCPU-hours."]}}